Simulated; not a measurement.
{"formula": "Cu2Nb8O21", "space_group": "C2/m", "property": "Seebeck coefficient against doping and temperature", "of": {"carriers": "holes"}, "method": {"name": "Boltzmann equation at a constant relaxation time, on HSE06's bands with spin–orbit coupling, as our own script fitted them to its levels and r²SCAN's", "program": "The DFT code and BoltzTraP2 26.3.1", "known_error": "In our only tests with gaps over 1 eV in r²SCAN, on three oxides and TiCoSb, whose gaps reach 2.2 eV, it fell short of all 14 measured coefficients, typically by a third. Our checks add no k-points between the lines that a note describes, so a value can occasionally be off by several times what they show, above all where many bands cross near an edge, as in a supercell."}, "notes": ["Each mass is that of one parabolic band with as many holes and the same conductivity or Seebeck coefficient.", "The values without an axis are for grains of all orientations side by side. In so low a symmetry the axes are the conductivity's principal ones, which are found anew at each doping and temperature.", "While one sign of carrier conducts, the coefficient depends on how the relaxation time changes with energy, and not on its length. The second set of values has scattering in proportion to the density of states, which in doped crystals missed measurements by more, nearly always falling short, and sometimes had the wrong sign.", "Doping only moves the Fermi level in the static crystal's bands, which is crude at 10²¹ per cm³. Phonon drag and polarons are left out, and whether the crystal can be so doped or so heated isn't calculated.", "The remaining notes are on the crystal's structure and ground state.", "r²SCAN binds monovalent Cu in oxides too weakly against divalent Cu and the metal, by about 0.1 eV for each Cu atom in our test against measurement. So it makes Cu₂O unstable against CuO and Cu, though the real one is stable.", "r²SCAN puts Cu's and Ag's filled d levels too high, so such a compound's gap is typically 0.8 to 1.5 eV too narrow, and can close."], "caution": "Some of these results are doubtful; see the notes after them.", "values": {"net_doping_per_cm3": [1e+18, 1e+19, 1e+20, 1e+21], "seebeck_coefficient_microvolt_per_K": {"300 K": [785, 587, 388, 186], "600 K": [806, 608, 409, 205], "900 K": [812, 613, 414, 210]}, "seebeck_coefficient_with_scattering_by_density_of_states_microvolt_per_K": {"300 K": [800, 601, 403, 209], "600 K": [830, 632, 433, 231], "900 K": [834, 636, 437, 233]}, "seebeck_coefficient_by_axis_microvolt_per_K": {"best conducting": {"300 K": [804, 606, 407, 204], "600 K": [818, 619, 420, 216], "900 K": [819, 620, 421, 217]}, "second": {"300 K": [777, 578, 380, 177], "600 K": [798, 600, 401, 197], "900 K": [806, 608, 408, 204]}, "third": {"300 K": [734, 536, 336, 132], "600 K": [767, 568, 369, 165], "900 K": [781, 583, 384, 179]}}, "conductivity_over_relaxation_time_1e18_per_ohm_m_s": {"300 K": [0.003, 0.03, 0.3, 2.8], "600 K": [0.0022, 0.022, 0.22, 2.1], "900 K": [0.0017, 0.017, 0.17, 1.6]}, "conductivity_over_relaxation_time_by_axis_1e18_per_ohm_m_s": {"best conducting": {"300 K": [0.0044, 0.044, 0.44, 4.4], "600 K": [0.0037, 0.036, 0.36, 3.5], "900 K": [0.003, 0.03, 0.29, 2.8]}, "second": {"300 K": [0.0035, 0.035, 0.35, 3.2], "600 K": [0.0024, 0.024, 0.24, 2.2], "900 K": [0.0018, 0.018, 0.18, 1.7]}, "third": {"300 K": [0.0011, 0.011, 0.1, 0.84], "600 K": [0.00054, 0.0054, 0.053, 0.46], "900 K": [0.00035, 0.0035, 0.035, 0.31]}}, "fermi_level_below_the_valence_band_top_eV": {"300 K": [-0.19, -0.13, -0.07, 0.0], "600 K": [-0.41, -0.29, -0.17, -0.05], "900 K": [-0.65, -0.47, -0.29, -0.1]}, "conductivity_mass_in_electron_masses": {"300 K": [9.4, 9.4, 9.4, 10], "600 K": [13, 13, 13, 14], "900 K": [17, 17, 17, 18]}, "seebeck_mass_in_electron_masses": {"300 K": [9.6, 9.6, 9.5, 8.5], "600 K": [5.6, 5.6, 5.6, 5.0], "900 K": [3.9, 3.9, 3.9, 3.5]}, "highest_power_factor_over_relaxation_time_1e10_W_per_m_K2_s": {"300 K": 9.8, "600 K": 8.7, "900 K": 7.0}, "doping_at_that_power_factor_per_cm3": {"300 K": 1e+21, "600 K": 1e+21, "900 K": 1e+21}, "seebeck_coefficient_at_that_power_factor_microvolt_per_K": {"300 K": 190, "600 K": 205, "900 K": 210}, "gap_of_these_bands_eV": 2.09}, "structure": {"cell": {"a": 10.575, "b": 6.433, "c": 10.192, "beta": 100.25}, "sites": [["Cu", "4g", 0, 0.2497, 0], ["Nb", "4i", 0.0015, 0, 0.6857], ["Nb", "4i", 0.2445, 0, 0.9353], ["Nb", "4i", 0.3008, 0, 0.2725], ["Nb", "4i", 0.3797, 0, 0.666], ["O", "2c", 0, 0, 0.5], ["O", "4i", 0.0508, 0, 0.8899], ["O", "4i", 0.2028, 0, 0.7248], ["O", "4i", 0.3368, 0, 0.4898], ["O", "4i", 0.4119, 0, 0.8909], ["O", "8j", 0.046, 0.3144, 0.688], ["O", "8j", 0.1579, 0.1838, 0.3129], ["O", "8j", 0.2297, 0.3197, 0.8927]], "relaxed_in": "r²SCAN", "starting_structure": "a measured one from the Crystallography Open Database"}, "ground_state": {"method": "r²SCAN", "program": "dft", "energy_above_hull_meV_per_atom": 12, "magnetic_order": "none"}, "notes_on_the_results": {"notes": ["The holes are so heavy that they may hop rather than move in bands, which the calculation assumes.", "The bands are r²SCAN's, corrected by a fit to HSE06's own levels at 37 k-points. Near the edges the fit misses a point that is left out of it by about 6 meV, on average.", "The bands have a gap of 2.09 eV, against a gap of 1.03 eV in r²SCAN with spin–orbit coupling.", "Within 0.3 eV of their top, the valence bands have maxima at the zone-boundary point k = (0, 0, 0.5) (one valley) and at the zone-boundary point k = (1, 0, −0.5) (one valley, 0.01 eV lower). Here k is in the reciprocal axes of the conventional cell. Valleys with a barrier of under 15 meV between them count as one. Where two bands cross, the interpolation can make the crossing look like a valley.", "The sums count the calculated bands' states within 1.2 eV of the band edges, with BoltzTraP2's limit on the Fermi function's argument (fd._FD_XMAX) set to 60. For the second set, our script finds the mean squared velocity at each energy in bins of 0.005 meV, on up to eight randomly shifted k-meshes.", "BoltzTraP2 interpolated the bands from 337 k-points that symmetry leaves distinct, and misses further points near the edges by about 2 meV. The crystal's lattice planes lie up to 10.0 Å apart, so each k-point near a band edge was put on a line of 12 across the zone, at right angles to those planes. As a check, the sums were repeated with lines of half as many, and with a Fourier series that is smoother from one line to the next, each time with other random shifts. That changes the given tables of Seebeck coefficients and conductivities by 2% or less, with a coefficient's size taken as at least 86 μV/K and at most 500.", "The highest power factor is sought among the dopings of 10¹⁷ to 10²¹ per cm³ that give the coefficient the carriers' own sign, and leave the Fermi level within 0.5 eV of the gap. At 600 and 900 K it is still rising at one of those limits."]}, "run_times": {"this_property": ["r²SCAN+SOC single point with band energies, 10 runs (31 atoms, 30 k-points): from 26 s (bands at 7 k-points) to 4.1 min (bands at 52 k-points) on 16 vCPUs, summing to 15 min.", "Gaussian-process model of a hybrid's correction to the bands, 3 runs: 1 to 2 s each on 4 vCPUs (AMD EPYC), summing to 5 s.", "HSE06+SOC single point with band energies, 5 runs (31 atoms, 16 k-points, bands at 6 k-points, light settings): 2.4 to 2.9 min each on 32 vCPUs (AMD EPYC), summing to 13 min.", "BoltzTraP2, band interpolation and Boltzmann transport, 3 runs (31 atoms, 18 bands): from 25 s to 29 s (both of those: 337 irreducible k-points) on 4 vCPUs (Intel Xeon), summing to 80 s.", "BoltzTraP2, band interpolation and search for valleys (31 atoms, 18 bands, 135 irreducible k-points): 3 s on 4 vCPUs (Intel Xeon).", "Together these used 11 vCPU-hours."]}}